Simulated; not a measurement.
{"formula": "Ba3MnNb2O9", "space_group": "P-3m1", "property": "lattice thermal conductivity", "of": {"temperature_K": 300}, "method": {"name": "the phonons' Boltzmann equation with three-phonon, four-phonon and isotope scattering but none by spins, and wave-like tunnelling between branches, on forces from r²SCAN+U", "program": "The DFT code, phono3py 4.13 and FourPhonon 1.3, with our own scripts for the force constants", "known_error": "In our test of r²SCAN near 300 K on 44 crystals that are bonded in three dimensions, it lay typically 13% above single crystals' measured values and 50% above polycrystals', and one in ten was off by a factor of 2. None of those was a metal or a magnet, or held hydrogen."}, "notes": ["The conductivity is a mean over directions, for the perfect lattice as it is at 0 K, whether or not that survives to this temperature.", "The force constants were fitted to the forces in 44 randomly displaced supercells, with Born charges found by perturbation theory with PBEsol+U, on the crystal as relaxed in that, with a U of 3.9 eV on Mn.", "The strongest bonds set the cubic forces' share, which says little of a loosely held atom.", "The carriers' medians are weighted by the heat that each mode carries, and that of the free path needn't be the product of the other two. These medians follow whichever modes still carry the heat, so more scattering can raise them.", "Branches are counted from the lowest at each wavevector.", "The phonons' mesh has 567 wavevectors, and a listed mode's share of the heat is that of all its equivalent wavevectors together. The modes nearest Γ also stand for the longer waves that the mesh misses, so their shares, and those of the lowest frequencies, depend on the mesh.", "Tunnelling between branches is in the conductivity, and is left out of the shares of the heat and of the medians.", "The grains' walls are taken to scatter every phonon. The values by axis within one grain have the bulk crystal's tunnelling.", "An element's sites are numbered in the order in which the structure lists them.", "The heat capacity and the diffusivity too are the vibrations' alone.", "Wavevectors q are in the reciprocal axes of the conventional cell.", "The remaining notes are on the crystal's structure and ground state.", "In our tests on oxides of divalent Mn or Ni, the gap in r²SCAN with a U was mostly too narrow, by up to 1.8 eV.", "r²SCAN+U can choose the wrong magnetic order, or give one to a crystal that really has none."], "values": {"conductivity_W_per_m_K": 3.6, "conductivity_by_axis_W_per_m_K": {"a": 3.9, "b": 3.9, "c": 3.2}, "isotopically_pure_conductivity_W_per_m_K": 3.7, "conductivity_in_100_nm_grains_W_per_m_K": 2.9, "conductivity_by_axis_within_one_100_nm_grain_W_per_m_K": {"a": 3.1, "b": 3.1, "c": 2.5}, "frequency_below_which_heat_is_carried_in_100_nm_grains_cm-1": {"50%": 100, "90%": 296}, "percent_of_heat_by_the_lowest_three_branches_in_100_nm_grains": 46, "lattice_thermal_diffusivity_mm2_per_s": 1.5, "isochoric_heat_capacity_MJ_per_m3_K": 2.43, "heat_carriers": {"median_free_path_nm": 10, "median_speed_km_per_s": 2.7, "median_lifetime_ps": 4.6, "percent_of_heat_capacity_that_carries_half_the_heat": 1.2}, "frequency_below_which_heat_is_carried_cm-1": {"50%": 69, "90%": 264}, "percent_of_heat_by_frequency_cm-1": {"0 to 50": 37, "50 to 100": 24, "100 to 150": 12, "150 to 200": 12, "200 to 250": 4, "250 to 300": 3, "300 to 350": 4, "over 350": 4}, "percent_of_heat_by_branch": {"1": 15, "2": 19, "3": 24, "4": 1, "5": 1, "6": 1, "7 to 45": 40}, "modes_that_carry_the_most_heat": [{"branch": 3, "at": "q = (1/9, 0, 0)", "equivalent_wavevectors": 6, "frequency_cm-1": 45, "speed_km_per_s": 5.9, "lifetime_ps": 22, "percent_of_heat": 9.6}, {"branch": 3, "at": "q = (0, 0, 1/7)", "equivalent_wavevectors": 2, "frequency_cm-1": 42, "speed_km_per_s": 6.0, "lifetime_ps": 25, "percent_of_heat": 3.8}, {"branch": 2, "at": "q = (1/9, 0, 0)", "equivalent_wavevectors": 6, "frequency_cm-1": 25, "speed_km_per_s": 3.3, "lifetime_ps": 27, "percent_of_heat": 3.6}, {"branch": 3, "at": "q = (1/9, 0, 1/7)", "equivalent_wavevectors": 6, "frequency_cm-1": 60, "speed_km_per_s": 5.4, "lifetime_ps": 11, "percent_of_heat": 3.3}, {"branch": 2, "at": "q = (0, 1/9, 1/7)", "equivalent_wavevectors": 6, "frequency_cm-1": 35, "speed_km_per_s": 3.2, "lifetime_ps": 25, "percent_of_heat": 2.7}, {"branch": 1, "at": "q = (0, 1/9, 1/7)", "equivalent_wavevectors": 6, "frequency_cm-1": 35, "speed_km_per_s": 3.2, "lifetime_ps": 24, "percent_of_heat": 2.6}, {"branch": 1, "at": "q = (1/9, 0, 0)", "equivalent_wavevectors": 6, "frequency_cm-1": 24, "speed_km_per_s": 3.2, "lifetime_ps": 19, "percent_of_heat": 2.5}, {"branch": 3, "at": "q = (0, 1/9, 1/7)", "equivalent_wavevectors": 6, "frequency_cm-1": 57, "speed_km_per_s": 5.2, "lifetime_ps": 8.3, "percent_of_heat": 2.4}], "heat_capacity_weighted_anharmonic_linewidth_percent_of_frequency": 2.9, "cubic_forces_at_classical_thermal_displacements_percent_of_harmonic": 15, "four_phonon_percent_of_heat_carrying_phonons_scattering": 10, "tunnelling_percent_of_conductivity": 17}, "structure": {"cell": {"a": 5.831, "c": 7.169}, "sites": [["Ba", "1a", 0, 0, 0], ["Ba", "2d", "1/3", "2/3", 0.3339], ["Mn", "1b", 0, 0, 0.5], ["Nb", "2d", "1/3", "2/3", 0.8252], ["O", "3e", 0.5, 0, 0], ["O", "6i", 0.1739, 0.8261, 0.6791]], "relaxed_in": "r²SCAN+U (U = 1.7 eV on Mn)", "starting_structure": "a measured one from the Crystallography Open Database"}, "ground_state": {"method": "r²SCAN+U", "program": "dft", "energy_above_hull_meV_per_atom": 0, "magnetic_order": "antiferromagnetic"}, "notes_on_the_results": {"notes": ["The forces are those of the antiferromagnetic state that was calculated, at 0 K. Its spins then have less symmetry than the crystal, so the fit averages the force constants over their domains, and misses the harmonic forces by 0.5%. Heat that the spins carry is left out, and so is their scattering of phonons. That scattering would lower the lattice's part, above all where the spins are disordered. In our test at 300 K, MnF₂, MnO and MnTe, and NiO and Fe₂O₃ with a U, came out at 0.7 to 1.4 times their measured conductivities, but Cr₂O₃ at 3.4 times.", "The conductivity would be 10% higher without four-phonon scattering, and unchanged in the relaxation-time approximation.", "Our own correction for the longest sound waves, which phono3py's mesh samples poorly, gives 12% of the conductivity.", "Tunnelling isn't calculated again for the mean values without four-phonon scattering, with one isotope of each element and in grains, but is held at 0.61 W/(m K).", "By the fitted force constants, the lowest optical mode at Γ is 94 cm⁻¹, moving the atoms mostly along c, with 94% of its kinetic energy on Ba (61% on Ba1 and 34% on Ba2); and the lowest mode of the waves that double the cell, at A, is 59 cm⁻¹, moving the atoms mostly perpendicular to c, with 64% of its kinetic energy on Ba (37% on Ba1 and 28% on Ba2), 23% on Nb and 12% on O.", "A separate calculation of its harmonic spectrum, by frozen waves, found no imaginary mode at its own wavevectors."]}, "run_times": {"this_property": ["Drawing of randomly displaced supercells: 3 s on 4 vCPUs (Intel Xeon).", "r²SCAN+U single point, 48 runs (spin-polarised): from 17 s (90 atoms, 2 k-points) to 1.8 min (150 atoms, 6 k-points) on 16 vCPUs, summing to 35 min.", "PBEsol+U single point (30 atoms, 24 k-points, spin-polarised): 26 s on 4 vCPUs (AMD EPYC).", "PBEsol+U single point (30 atoms, 90 k-points, spin-polarised): 17 s on 16 vCPUs (AMD EPYC).", "PBEsol+U relaxation (30 atoms, 24 k-points, spin-polarised, 6 steps): 18 s on 16 vCPUs (AMD EPYC).", "PBEsol+U single point with band energies, 3 runs (30 atoms, 90 k-points, spin-polarised): from 16 s (bands at 10 k-points) to 40 s (bands at 73 k-points) on 16 vCPUs (AMD EPYC), summing to 80 s.", "PBEsol+U DFPT permittivity and Born charges with their ground state (30 atoms, 36 k-points, 144-point k-mesh for the field's response in a reduced basis, spin-polarised): 7.9 min on 16 vCPUs (AMD EPYC).", "phono3py and FourPhonon, phonon Boltzmann transport with three-phonon scattering and randomly sampled four-phonon processes, after a fit of force constants to given forces (15 atoms, 567 three-phonon q-points): 4.2 min on 16 vCPUs (AMD EPYC).", "Together these used 13 vCPU-hours."]}}